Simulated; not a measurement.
{"formula": "ZrAg2", "space_group": "I4/mmm", "property": "surface energy and work function", "of": {"face": "(0 0 1)", "termination": "Ag, with Zr at 1.56 Å beneath it as cut"}, "method": {"name": "r²SCAN on a slab", "program": "dft", "known_error": "In our r²SCAN tests on four faces of Fe and Ni, work functions were 0.25 to 1.0 eV too low, and Fe's mean surface energy matched measurement; other magnets' are untested."}, "notes": ["The slab was started in the crystal's magnetic order, and no other was tried at the face.", "The surface stress is rough: in our test on one face of a metal, it went from 0.8 to 1.9 N/m with the mesh and the thickness.", "The moments are sizes, for each element's outermost atoms, however deep those lie. Each is within a sphere whose radius is about 0.4 of its atom's shortest bond, so a change in that bond at the face changes the value by that alone.", "The cut breaks 32.0 Ag–Ag (2.87 Å) and 16.0 Zr–Ag (2.97 Å) bonds per nm², for the two new faces together.", "The slab is bare and stoichiometric. A learned potential (PET-OMat) chose its cut and starting positions, from which r²SCAN relaxed it. A reconstruction may have been missed, and no other thickness was tried.", "The remaining notes are on the crystal's structure and ground state.", "A real form can lie above another if it is made at high pressure or temperature. DFT can also misrank two forms, as r²SCAN puts rutile above anatase, and hcp Co above bcc.", "r²SCAN can give a metal moments that are too large, or that the real one lacks, and can choose the wrong order."], "caution": "The crystal's structure or ground state is in some doubt; see the notes after the results.", "values": {"surface_energy_J_per_m2": 1.48, "work_function_eV": 4.48, "tensile_surface_stress_averaged_over_directions_N_per_m": 3.4, "outer_atoms_move_out_from_slab_middle_A": {"Ag": 0.11}, "moment_within_spheres_of_topmost_atoms_μB": {"Zr": 0.39}, "their_moment_within_spheres_in_the_crystal_μB": {"Zr": 0.37}}, "structure": {"cell": {"a": 3.537, "c": 9.062}, "sites": [["Zr", "2a", 0, 0, 0], ["Ag", "4e", 0, 0, 0.3276]], "relaxed_in": "r²SCAN", "starting_structure": "a calculated one from the Materials Project", "slab": {"atoms": 12, "thickness_A": 18.1, "surface_cell": {"a": 3.54, "b": 3.54, "gamma": 90.0}}}, "ground_state": {"method": "r²SCAN", "program": "dft", "energy_above_hull_meV_per_atom": 37, "magnetic_order": "antiferromagnetic"}, "notes_on_the_results": {"notes": ["The remaining notes are on the crystal's structure and ground state.", "Another structure of this formula, one from Alexandria in space group P6/mmm, lies 17 meV per atom below the crystal."]}, "run_times": {"this_property": ["The learned potential PET-OMat, first guess at the structure, which DFT may not use (6 atoms): 12 s on 4 vCPUs (AMD EPYC).", "The learned potential PET-OMat, screening and relaxations of candidate slabs, 3 runs (at most 96 atoms): from 17 s (1 face) to 3.9 min (12 faces) on 16 vCPUs, summing to 5.0 min.", "r²SCAN relaxation in a fixed cell, 4 runs (spin-polarised, cell with vacuum): from 22 s (12 atoms, 121 k-points, 4 steps) to 7.6 min (48 atoms, 22 k-points, 5 steps) on 16 vCPUs (AMD EPYC), summing to 9.8 min.", "r²SCAN single point, 8 runs (spin-polarised): from 14 s (6 atoms, 2,048 k-points) to 5.2 min (48 atoms, 48 k-points, cell with vacuum) on 16 vCPUs (AMD EPYC), summing to 10 min.", "Together these used 6.8 vCPU-hours.", "These runs were for 4 cuts of its faces together."]}}